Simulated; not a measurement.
{"material": "BeCo on α-Ga₂O₃(11-20)", "family": "contacts to zinc oxide and gallium oxide", "design": {"semiconductor": "alpha-Ga2O3", "face": "(11-20)", "contact": "BeCo"}, "name": "BeCo on α-Ga₂O₃(11-20)", "semiconductor": "alpha-Ga2O3", "semiconductor_face": "(11-20)", "contact": "BeCo", "contact_structure": "relaxed from COD 9008806", "contact_space_group": "Pm-3m", "spin": "parallel moments", "terminating_element": null, "segregated_element": null, "method": "Periodic cells of alternating semiconductor and contact, each with two interfaces and its own orientation of the contact, which takes the strain. The learned potential PET-MAD chose each cell's endings and arrangement. Our DFT code then relaxed all but the semiconductor's middle in r²SCAN (PAW, 480 eV). A barrier joins r²SCAN's Fermi level to the bulk's HSE06 band edges through the electrostatic potential in that middle, with spin–orbit coupling in the valence edge. It and the interface energy are means of the cell's two interfaces. The interface energy is against the bulk semiconductor and the strained contact, whose strain energy is the learned potential's, at the chemical potentials given, which are in the middle of any range that is left free, and against the pure element for any added atoms. That with no reservoir has each cell at the potentials that favour it least, of those that the two crystals allow. A relaxation has settled once its forces are under 0.12 eV/Å and the next step promises under 0.03 eV, or once they are under 0.35 eV/Å and two steps have gained under 0.03 eV.", "check_against_measurements": {"summary": "This method failed its comparison with measurements on such contacts. Against published electron barriers of 28 contacts on ZnO and β-Ga₂O₃, it was 0.57 eV off (root mean square), and 0.28 eV too low on average. The difference between two contacts was 0.75 eV off, which is worse than the 0.25 eV of predicting none, as it makes barriers vary with the metal far more than measured ones do. Compounds and interface energies are unchecked. That comparison came before the search was made to favour stoichiometric faces, and a rerun of most of its cases was still worse than predicting none. The calculated gaps of ZnO and β-Ga₂O₃ are only 2.50 and 4.19 eV, against a measured 3.35 (as quoted in Allen's thesis, University of Canterbury, 2008) and 4.88 (as quoted by Mock et al., Physical Review B 96, 245205, 2017), so hole barriers are probably too low. So these values are this method's, and aren't known to be a real contact's.", "properties": {}}, "notes": ["every interface is clean and at 0 K; the search lets the outer 3 to 4 Å of each crystal mix, which for a reactive metal can take up most or all of the contact, as that may be only 11 Å thick", "the search is short and can miss the lowest arrangement, and the barriers have no image lowering or band bending", "the k-mesh is shifted to leave out the zone's centre, so states at a band's very edge aren't sampled; a negative barrier means that the Fermi level lies in the band, and its size is rough", "VASP supplied the band edges' small steps from the k-mesh to the true extrema, and the spin–orbit shift", "in choosing the cells, any more or less O than a stoichiometric face has was priced at whichever end of the semiconductor's range of chemical potentials favours it least", "the learned potential has no spin; in r²SCAN the moments were set parallel and no other order was tried, though the real crystal may be antiferromagnetic or nonmagnetic"], "caution": "Some of these results are doubtful; see the notes after them.", "electron_barrier_eV": -0.09, "hole_barrier_eV": 4.71, "hse06_band_gap_eV": 4.62, "interface_energy_J_per_m2": -2.03, "interface_energy_with_no_reservoir_J_per_m2": 0.21, "values_are": "means over the cells", "cells_without_a_result": 0, "barrier_standard_error_eV": 0.51, "barrier_standard_error_is": "from the difference between a cell's two interfaces", "chemical_potentials_against_the_elements_eV": {"Ga": -2.59, "O": -1.72, "Be": -0.19, "Co": -0.19}, "cells": [{"contact_face": "(110)", "contact_strains_percent": [6.6, -3.1], "area_angstrom2": 38.7, "formula": "Be32Co25Ga33O55", "electron_barrier_eV": -0.09, "hole_barrier_eV": 4.71, "interface_energy_J_per_m2": -2.03, "rough_electron_barriers_at_the_semiconductors_upper_and_lower_faces_from_the_field_in_its_middle_eV": [-0.6, 0.43], "k_mesh": [6, 4, 1], "largest_force_eV_per_angstrom": 0.065, "relaxation_settled": true, "thickest_mixed_layer_angstrom": 2.0, "contact_atoms": 57, "contact_atoms_over_3.6_angstrom_from_the_semiconductors": 23, "structure_from_the_learned_potential": {"lattice_angstrom": [[5.325, 0.0, 0.0], [0.659, 7.264, 0.0], [0.277, 1.669, 34.943]], "species": ["Co", "Be", "Be", "Be", "Co", "Co", "Co", "Ga", "Co", "Be", "Be", "Be", "Be", "O", "O", "O", "O", "O", "O", "Ga", "Ga", "Ga", "Ga", "O", "O", "O", "O", "O", "O", "Ga", "Ga", "Ga", "Ga", "O", "O", "O", "O", "O", "O", "Ga", "Ga", "Ga", "Ga", "O", "O", "O", "O", "O", "O", "Ga", "Ga", "Ga", "Ga", "O", "O", "O", "O", "O", "O", "Ga", "Ga", "Ga", "Ga", "O", "O", "O", "O", "O", "O", "Ga", "Ga", "Ga", "Ga", "O", "O", "O", "O", "O", "O", "Ga", "Ga", "Ga", "Ga", "O", "O", "O", "O", "O", "O", "Ga", "Ga", "Ga", "Ga", "O", "O", "O", "O", "O", "O", "Be", "Be", "Be", "Be", "Be", "O", "Co", "Be", "Be", "Be", "Co", "Co", "Co", "Be", "Be", "Be", "Be", "Be", "Co", "Co", "Co", "Co", "Be", "Be", "Be", "Be", "Co", "Co", "Co", "Co", "Be", "Be", "Be", "Be", "Co", "Co", "Co", "Co", "Be", "Be", "Be", "Be", "Co", "Co", "Co", "Co"], "cartesian_positions_angstrom": [[4.202, 3.292, -13.065], [5.738, 5.051, -13.107], [3.058, 5.032, -13.097], [2.77, 1.468, -13.048], [4.544, 6.828, -13.034], [2.054, 6.856, -12.973], [1.611, 3.285, -12.877], [5.388, 1.408, -12.748], [1.662, 5.207, -11.422], [5.54, 3.492, -10.859], [3.049, 3.208, -10.978], [4.022, 6.038, -10.688], [1.671, 0.998, -10.662], [4.092, 4.306, -10.427], [2.524, 6.683, -10.362], [0.324, 1.883, -10.26], [2.814, 1.939, -9.911], [5.051, 6.583, -9.548], [1.179, 4.295, -9.617], [4.291, 1.119, -8.87], [1.611, 6.209, -8.728], [1.367, 2.582, -8.669], [4.597, 4.679, -8.597], [0.874, 0.725, -7.994], [4.764, 2.9, -7.982], [3.091, 5.437, -7.77], [5.8, 5.448, -7.244], [3.521, 0.726, -7.084], [2.118, 2.935, -7.002], [1.625, 1.044, -6.237], [4.337, 6.264, -6.227], [4.015, 2.552, -6.225], [1.983, 4.689, -6.212], [3.879, 4.348, -5.51], [2.446, 6.548, -5.499], [5.491, 1.809, -5.274], [2.826, 1.805, -4.751], [1.203, 4.344, -4.513], [5.116, 6.56, -4.521], [1.357, 2.582, -3.738], [4.298, 1.05, -3.738], [4.627, 4.682, -3.738], [1.687, 6.214, -3.738], [0.873, 0.713, -2.982], [4.781, 2.919, -2.982], [3.157, 5.448, -2.76], [5.819, 5.448, -2.225], [3.536, 0.713, -2.003], [2.119, 2.919, -2.003], [4.349, 6.214, -1.246], [1.965, 4.682, -1.246], [1.635, 1.05, -1.246], [4.019, 2.582, -1.246], [3.865, 4.345, -0.489], [2.449, 6.551, -0.489], [5.49, 1.816, -0.267], [2.827, 1.816, 0.267], [1.203, 4.345, 0.489], [5.111, 6.551, 0.489], [1.357, 2.582, 1.246], [4.298, 1.05, 1.246], [4.627, 4.682, 1.246], [1.687, 6.214, 1.246], [0.873, 0.713, 2.003], [4.781, 2.919, 2.003], [3.157, 5.448, 2.225], [0.494, 5.448, 2.76], [3.536, 0.713, 2.982], [2.119, 2.919, 2.982], [4.349, 6.214, 3.738], [1.965, 4.682, 3.738], [1.635, 1.05, 3.738], [4.019, 2.582, 3.738], [3.866, 4.331, 4.534], [2.455, 6.552, 4.551], [5.502, 1.838, 4.759], [2.832, 1.825, 5.266], [1.232, 4.34, 5.513], [5.091, 6.523, 5.532], [4.338, 1.082, 6.156], [4.657, 4.614, 6.218], [1.714, 6.18, 6.267], [1.404, 2.586, 6.261], [0.852, 0.682, 7.039], [4.799, 2.921, 7.098], [3.196, 5.394, 7.384], [0.585, 5.413, 7.757], [3.48, 0.783, 7.856], [2.092, 2.914, 8.02], [4.464, 6.352, 8.382], [1.552, 1.146, 8.745], [3.985, 2.455, 8.784], [1.913, 4.665, 8.958], [2.12, 6.666, 9.789], [5.392, 1.585, 9.892], [3.507, 3.969, 9.932], [4.716, 6.457, 10.205], [0.732, 4.077, 10.266], [2.752, 1.56, 10.252], [4.727, 4.849, 10.6], [0.782, 7.265, 10.634], [2.688, 0.006, 10.825], [0.538, 2.705, 11.014], [2.992, 2.844, 11.145], [4.523, 4.924, 12.149], [2.041, 6.876, 12.912], [3.128, 4.941, 12.954], [0.604, 4.945, 12.964], [0.132, 1.309, 12.942], [4.366, 3.108, 12.97], [4.709, 6.776, 12.976], [1.693, 3.034, 12.999], [2.949, 1.312, 12.994], [3.367, 6.773, 14.742], [3.06, 3.134, 14.783], [0.716, 6.769, 14.748], [0.354, 3.13, 14.798], [1.872, 4.948, 14.704], [1.537, 1.315, 14.738], [4.534, 4.96, 14.83], [4.213, 1.313, 14.735], [3.178, 4.94, 16.564], [2.885, 1.317, 16.542], [0.566, 4.951, 16.565], [0.207, 1.318, 16.543], [1.708, 3.125, 16.54], [2.039, 6.769, 16.525], [4.366, 3.135, 16.559], [4.701, 6.762, 16.539], [3.029, 3.128, 18.35], [3.369, 6.765, 18.311], [0.385, 3.134, 18.34], [0.707, 6.763, 18.316], [1.541, 1.315, 18.335], [1.872, 4.952, 18.346], [4.214, 1.324, 18.352], [4.533, 4.943, 18.37], [2.87, 1.33, 20.107], [3.144, 4.927, 20.142], [0.244, 1.315, 20.139], [0.594, 4.988, 20.143], [2.042, 6.776, 20.102], [1.701, 3.141, 20.143], [4.694, 6.768, 20.121], [4.368, 3.135, 20.15]]}, "structure_relaxed_in_r2scan": {"lattice_angstrom": [[5.325, 0.0, 0.0], [0.659, 7.264, 0.0], [0.245, 1.501, 35.138]], "species": ["Co", "Be", "Be", "Be", "Co", "Co", "Co", "Ga", "Co", "Be", "Be", "Be", "Be", "O", "O", "O", "O", "O", "O", "Ga", "Ga", "Ga", "Ga", "O", "O", "O", "O", "O", "O", "Ga", "Ga", "Ga", "Ga", "O", "O", "O", "O", "O", "O", "Ga", "Ga", "Ga", "Ga", "O", "O", "O", "O", "O", "O", "Ga", "Ga", "Ga", "Ga", "O", "O", "O", "O", "O", "O", "Ga", "Ga", "Ga", "Ga", "O", "O", "O", "O", "O", "O", "Ga", "Ga", "Ga", "Ga", "O", "O", "O", "O", "O", "O", "Ga", "Ga", "Ga", "Ga", "O", "O", "O", "O", "O", "O", "Ga", "Ga", "Ga", "Ga", "O", "O", "O", "O", "O", "O", "Be", "Be", "Be", "Be", "Be", "O", "Co", "Be", "Be", "Be", "Co", "Co", "Co", "Be", "Be", "Be", "Be", "Be", "Co", "Co", "Co", "Co", "Be", "Be", "Be", "Be", "Co", "Co", "Co", "Co", "Be", "Be", "Be", "Be", "Co", "Co", "Co", "Co", "Be", "Be", "Be", "Be", "Co", "Co", "Co", "Co"], "cartesian_positions_angstrom": [[4.279, 3.508, -13.181], [5.797, 5.269, -13.236], [3.077, 5.222, -13.208], [2.725, 1.637, -12.993], [4.548, 7.001, -13.075], [2.056, 7.022, -13.036], [1.645, 3.524, -12.849], [5.454, 1.597, -12.743], [1.644, 5.321, -11.449], [5.565, 3.491, -10.838], [3.06, 3.191, -11.01], [4.052, 6.137, -10.763], [1.68, 0.984, -10.742], [4.09, 4.297, -10.45], [2.563, 6.711, -10.278], [0.317, 1.901, -10.209], [2.812, 1.963, -9.888], [5.066, 6.581, -9.514], [1.131, 4.313, -9.501], [4.29, 1.139, -8.9], [1.638, 6.223, -8.704], [1.374, 2.572, -8.662], [4.623, 4.693, -8.64], [0.873, 0.731, -7.95], [4.744, 2.912, -7.954], [3.125, 5.436, -7.721], [5.817, 5.463, -7.193], [3.521, 0.731, -7.048], [2.106, 2.924, -6.96], [1.629, 1.042, -6.231], [4.345, 6.258, -6.24], [4.017, 2.553, -6.236], [1.985, 4.688, -6.214], [3.871, 4.337, -5.468], [2.455, 6.554, -5.461], [5.487, 1.807, -5.239], [2.827, 1.806, -4.712], [1.208, 4.346, -4.484], [5.111, 6.551, -4.494], [1.357, 2.582, -3.738], [4.298, 1.05, -3.738], [4.627, 4.682, -3.738], [1.687, 6.214, -3.738], [0.873, 0.713, -2.982], [4.781, 2.919, -2.982], [3.157, 5.448, -2.76], [5.819, 5.448, -2.225], [3.536, 0.713, -2.003], [2.119, 2.919, -2.003], [4.349, 6.214, -1.246], [1.965, 4.682, -1.246], [1.635, 1.05, -1.246], [4.019, 2.582, -1.246], [3.865, 4.345, -0.489], [2.449, 6.551, -0.489], [5.49, 1.816, -0.267], [2.827, 1.816, 0.267], [1.203, 4.345, 0.489], [5.111, 6.551, 0.489], [1.357, 2.582, 1.246], [4.298, 1.05, 1.246], [4.627, 4.682, 1.246], [1.687, 6.214, 1.246], [0.873, 0.713, 2.003], [4.781, 2.919, 2.003], [3.157, 5.448, 2.225], [0.494, 5.448, 2.76], [3.536, 0.713, 2.982], [2.119, 2.919, 2.982], [4.349, 6.214, 3.738], [1.965, 4.682, 3.738], [1.635, 1.05, 3.738], [4.019, 2.582, 3.738], [3.874, 4.337, 4.511], [2.454, 6.546, 4.524], [5.499, 1.834, 4.726], [2.834, 1.827, 5.235], [1.232, 4.328, 5.482], [5.109, 6.536, 5.481], [4.346, 1.084, 6.159], [4.661, 4.617, 6.223], [1.727, 6.178, 6.272], [1.411, 2.586, 6.274], [0.874, 0.692, 6.994], [4.789, 2.913, 7.07], [3.212, 5.404, 7.321], [0.578, 5.426, 7.71], [3.496, 0.77, 7.827], [2.083, 2.909, 8.003], [4.449, 6.344, 8.389], [1.526, 1.137, 8.753], [3.971, 2.437, 8.813], [1.871, 4.673, 9.002], [2.097, 6.637, 9.73], [5.376, 1.555, 9.874], [3.429, 3.955, 9.931], [4.688, 6.423, 10.194], [0.608, 4.031, 10.166], [2.747, 1.521, 10.213], [4.659, 4.822, 10.599], [0.766, 7.217, 10.681], [2.665, -0.02, 10.842], [0.494, 2.708, 11.027], [2.936, 2.784, 11.178], [4.509, 4.897, 12.147], [2.017, 6.844, 12.976], [3.14, 4.919, 12.991], [0.545, 4.885, 13.017], [0.081, 1.297, 12.925], [4.368, 3.112, 12.983], [4.683, 6.73, 12.991], [1.69, 3.028, 13.06], [2.982, 1.313, 13.014], [3.459, 6.806, 14.899], [3.172, 3.166, 14.903], [0.586, 6.703, 14.912], [0.225, 3.089, 14.9], [1.862, 4.938, 14.778], [1.518, 1.309, 14.801], [4.512, 4.946, 14.893], [4.207, 1.297, 14.797], [3.212, 4.96, 16.655], [2.912, 1.314, 16.607], [0.52, 4.944, 16.647], [0.138, 1.28, 16.621], [1.697, 3.121, 16.565], [2.026, 6.759, 16.568], [4.361, 3.131, 16.736], [4.685, 6.749, 16.714], [2.935, 3.085, 18.478], [3.26, 6.734, 18.398], [0.45, 3.159, 18.482], [0.796, 6.798, 18.406], [1.532, 1.328, 18.363], [1.859, 4.929, 18.413], [4.199, 1.315, 18.483], [4.519, 4.937, 18.532], [2.743, 1.287, 20.178], [3.036, 4.891, 20.288], [0.337, 1.338, 20.21], [0.688, 5.022, 20.271], [2.04, 6.767, 20.193], [1.696, 3.137, 20.312], [4.68, 6.784, 20.175], [4.348, 3.11, 20.272]]}}], "notes_on_the_results": {"notes": ["in cell 1 one or more of the contact's atoms have at least four O neighbours, as in their oxide, which the mixed layer's thickness can miss; the barrier is that of this reacted interface", "in cell 1 the two interfaces together hold much more O than the semiconductor's formula gives, as the search could add and remove atoms; a real contact with less O to draw on could have another barrier", "at electron barriers under 0.27 eV the Fermi level is inside r²SCAN's own conduction band, whose electrons may hold the barrier up", "in its cell the two crystals have mixed, so the interface isn't abrupt: the barrier there is that of the mixed layer found, and not of the contact's own crystal and face, and the interface energy includes the heat of that reaction, as far as this thin cell and short search let it go", "the search could add or remove atoms at the chemical potentials given, as if from a reservoir, and the interface energy includes what that gained; had the two crystals been their only source, with pure elements left over, the same cells would give 0.21 J/m², or less if those elements reacted in turn"]}, "run_times": ["structure search with the learned potential PET-MAD (145 atoms): 563 s on 16 vCPUs (Intel Xeon).", "r²SCAN relaxation in our DFT code (145 atoms): 1,290 s on 16 vCPUs (Intel Xeon).", "r²SCAN single point in our DFT code (145 atoms): 8,106 s on 16 vCPUs (Intel Xeon)."]}